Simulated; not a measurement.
{"material": "amorphous Si₉₅Al₅ oxynitride with 44% N", "nominal_atomic_percent": {"Al": 1.91, "N": 27.2, "O": 34.62, "Si": 36.28}, "how_its_cells_were_made": "The learned potential PET-MAD-S 1.6 cooled 6 melts of about 100 atoms (starting temperature 3900 to 4300 K) at 86 to 95 K/ps, with its pressure corrected to DFT's, to 45% of their starting temperature, and then to 300 K in a few ps. VASP, in r²SCAN+rVV10 without spin, then relaxed each glass's atoms and volume at 0 K. Springs kept the hot anions from pairing. So fast a quench leaves more disorder than a real glass has, and the composition may really crystallise or unmix.", "cell": "Number 4 of 6. One cell's values scatter about the glass's.", "atoms_in_the_cell": {"Al": 2, "N": 28, "O": 35, "Si": 37}, "structure": {"method": "A learned potential's quench, last relaxed in r²SCAN+rVV10 by our DFT code.", "cubic_cell_side_angstrom": 10.84, "positions_angstrom": {"Al": [[6.82, 8.81, 6.41], [3.66, 6.53, 8.84]], "N": [[3.35, 2.85, 5.32], [1.71, 4.43, 3.55], [9.49, 1.23, 0.85], [2.1, 3.38, 7.9], [4.09, 1.23, 7.71], [0.6, 10.79, 2.28], [3.06, 4.07, 0.92], [5.85, 4.14, 0.67], [10.45, 4.73, 8.64], [8.47, 10.03, 1.6], [1.63, 8.09, 5.94], [2.76, 1.0, 3.26], [9.66, 4.18, 4.59], [5.19, 3.03, 3.19], [1.83, 6.52, 8.43], [10.81, 1.59, 4.63], [9.84, 5.32, 2.52], [4.19, 7.92, 10.11], [4.32, 5.38, 4.65], [1.88, 0.78, 6.75], [7.01, 5.31, 3.57], [2.07, 9.18, 3.77], [10.48, 2.43, 6.99], [7.95, 1.99, 5.66], [10.24, 7.68, 8.97], [6.43, 7.28, 5.5], [0.1, 6.41, 0.12], [0.77, 2.57, 1.85]], "O": [[10.14, 10.63, 6.6], [9.96, 3.9, 0.3], [2.88, 9.81, 0.98], [8.84, 7.76, 0.68], [2.62, 9.89, 8.94], [8.64, 8.53, 6.73], [6.39, 6.44, 10.07], [10.54, 6.66, 6.59], [7.87, 0.89, 3.33], [8.4, 3.96, 7.02], [10.14, 9.02, 4.53], [4.78, 10.46, 10.1], [7.65, 10.14, 5.33], [5.46, 0.87, 4.66], [8.15, 5.5, 0.81], [6.09, 2.95, 7.84], [7.75, 4.27, 9.47], [4.22, 5.05, 9.5], [8.26, 6.3, 7.9], [0.35, 2.25, 9.74], [6.19, 3.95, 5.61], [5.97, 9.56, 7.65], [6.87, 8.97, 9.92], [7.85, 3.26, 2.41], [1.9, 5.37, 5.9], [4.17, 7.95, 4.73], [10.75, 9.41, 0.16], [6.59, 1.47, 1.21], [6.59, 0.84, 9.03], [4.29, 6.75, 7.17], [6.27, 8.12, 1.33], [3.66, 9.79, 6.36], [4.57, 2.48, 10.02], [0.44, 6.76, 3.95], [7.95, 7.91, 3.23]], "Si": [[2.86, 2.28, 6.97], [8.02, 0.84, 1.7], [3.5, 9.48, 10.3], [1.38, 6.64, 6.79], [6.29, 2.98, 1.82], [7.08, 3.12, 6.62], [4.13, 1.84, 4.09], [9.45, 7.32, 7.57], [6.98, 5.06, 10.66], [0.89, 1.42, 3.17], [9.77, 5.38, 0.87], [5.83, 7.84, 10.59], [9.63, 2.74, 5.52], [10.17, 7.95, 10.63], [10.13, 10.5, 1.21], [0.52, 3.19, 8.33], [3.05, 10.71, 7.57], [10.6, 2.45, 0.41], [6.09, 10.16, 9.15], [1.98, 3.73, 2.0], [7.82, 8.5, 1.67], [2.84, 4.49, 4.9], [5.29, 1.86, 8.73], [4.75, 6.73, 5.65], [5.62, 4.38, 4.19], [0.33, 1.04, 6.27], [0.41, 6.16, 9.26], [9.27, 9.69, 5.69], [7.11, 6.88, 4.07], [4.28, 3.96, 10.66], [8.76, 4.79, 8.34], [2.97, 8.87, 5.24], [7.11, 0.87, 4.71], [2.24, 10.28, 2.44], [0.77, 8.24, 4.46], [8.54, 4.47, 3.24], [0.12, 5.16, 3.79]]}}, "density": {"method": "The volume that VASP's r²SCAN+rVV10 gave after the learned potential's quench.", "known_error": "It was 4% from the measured density (root mean square) in 45 oxide glasses and dense films.", "g_per_cm3": 2.67}, "thermal_conductivity": {"method": "Calculated by the harmonic theory of Allen and Feldman, in r²SCAN+rVV10 without spin, by our plane-wave PAW DFT code. That relaxed the cell's atoms again at its volume, to 0.003 eV/Å, and found its force constants by perturbation theory, at 500 eV and Γ. They were interpolated to 4×4×4 wavevectors, with the long-ranged forces of the Born charges. A mode's diffusivity sums its couplings to the others by the heat flux, and we gave that sum's delta function a Gaussian's standard deviation of 1.6 meV, which is four spacings of the lower half of the modes. The modes have Bose–Einstein statistics, and the structure is frozen at every temperature. Anharmonicity, the long free paths of sound waves, any electrons' heat and a film's interfaces are left out.", "known_error": "It usually reads low, and it failed its check on films. For about 55 bulk oxide glasses at room temperature, it gave a median 0.8 of the measured value, and 0.65 to 1.1 for eight in ten. About a quarter of those were measured as diffusivities, which we multiplied by our own heat capacities. For 19 oxide and nitride films the median was 0.8 too, but that range was 0.5 to 1.6, and it predicted the changes between one laboratory's films no better than assuming none. In–Zn and In–Ga–Zn oxides read 0.45 to 0.75, and no oxide of Hf or Zr could be checked. Other temperatures are nearly unchecked, and the cold values can be much lower still, as Si₃N₄'s was at 100 K.", "at_300_k_w_per_m_k": 1.17, "along_x_y_and_z_at_300_k_w_per_m_k": [1.14, 1.24, 1.14], "by_temperature_w_per_m_k": {"100 K": 0.479, "150 K": 0.735, "200 K": 0.925, "250 K": 1.07, "300 K": 1.17, "400 K": 1.32, "500 K": 1.4, "600 K": 1.46}}, "dielectric_response": {"method": "Perturbation theory in r²SCAN+rVV10 by our DFT code, on a shifted 2×2×2 mesh, with the ions' part from the harmonic modes at Γ. One soft mode can dominate that part in a cell.", "known_error": "These weren't themselves checked against measurements. In 356 oxide cells both constants were a median 2% above those of a method in VASP, whose static constant erred by about 25% against measured oxides. That one was 1.6 to 1.8 times too high for five of nine films with much La or Zr, and only 0.4 to 0.6 of the four highest measured constants, those of Nb₂O₅, SrTa₂O₆, LaLuO₃ and a bismuth borate.", "electronic_dielectric_constant": 3.02, "static_dielectric_constant": 6.08, "mean_born_charges_e": {"Al": 2.97, "N": -2.16, "O": -1.84, "Si": 3.21}}, "run_times": ["r²SCAN+rVV10 relaxation, perturbation theory with a field and Allen–Feldman sums in our DFT code (102 atoms): 383 s on 16 vCPUs (AMD EPYC)."]}